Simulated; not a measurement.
{"material": "amorphous SiO₂/largely crystalline HfO₂ with an oxide layer of 50% Ce and 50% Sc", "family": "dipole layers between amorphous silica and largely crystalline hafnia", "design": {"dopant": "Sc", "codopant": "Ce", "share": 50}, "added_cations_1e14_per_cm2": {"Ce": 3.63, "Sc": 3.63}, "method": "Learned potentials made this structure. NEP89 quenched the two films, and PET-MAD relaxed them, and then, with every mass set to 25 u, melted the middle of the stack at 5000 K, held it at 3200 K for 4.5 ps, cooled it to 1400 K in 9 ps and then to 100 K, and relaxed it. r²SCAN at 500 eV (PAW, Γ point, dipole correction) then relaxed it for up to 12 steps, towards 0.12 eV/Å. Atoms tagged 0 stayed where the potentials put them, and those tagged 2 moved as one body. The undoped stacks' and crystalline oxides' values were calculated beforehand in the DFT code, with the same PAW files. A threshold shift is the vacuum step of a blank, which is the same stack with a layer of HfO₂, less this stack's.", "check_against_measurements": "This method missed its check: for six elements, differences between mean shifts were 0.32 V off, where 0.25 was allowed and predicting no change gives 0.44. That supports a large change's direction, and not its size. The other quantities are unchecked. No measured shift was compared for Ce. Measured with Sc alone, in other stacks: −0.05 V for a whole film of its oxide, with fixed charge taken out (Adachi et al., ECS Transactions 11(4), 157, 2007).", "limits": "There is no silicon channel, gate metal or fixed charge, and the layer was put at the interface by hand. The potentials have no explicit long-range electrostatics. PET-MAD's energies favour large dipoles more than r²SCAN's do, so it probably exaggerates differences between layers. The slab's free faces can set its gap. The melt's height is fixed by an assumed volume for each oxide, which the added thickness mostly repeats.", "note": "This is one small glass. Its step scatters from glass to glass by 0.6 to 1.2 V, depending on the layer, so only the mean of many is a prediction. A state's shares are as the DFT code divides it among the atoms, and another division would give other shares.", "zero_of_the_shifts": "The blank only adds HfO₂ to HfO₂, which should shift nothing, yet its vacuum step lies 0.26 ± 0.05 V from that of the stack with no layer, for an unknown cause. So the zero of these shifts is unsure by about that much, and those from the blank were mostly more negative than the measured ones.", "threshold_shift_of_all_cells_V": {"mean": -0.417, "standard_error": 0.062, "cells": 126, "mean_from_the_stack_with_no_layer": -0.152}, "r2SCAN": {"vacuum_step_hafnia_less_silica_eV": -1.76, "slab_gap_eV": 1.654, "highest_filled_state_shares": {"O": 0.95, "Si": 0.03, "Hf": 0.0, "Ce": 0.0, "Sc": 0.02}, "lowest_empty_state_shares": {"O": 0.04, "Si": 0.0, "Hf": 0.0, "Ce": 0.96, "Sc": 0.0}, "threshold_shift_V": 0.744, "largest_force_left_eV_per_angstrom": 0.085, "dopants": {"Ce": {"effective_coordination_number": 5.1, "oxygen_bond_angstrom": 2.24, "share_of_its_oxygens_on_Si": 0.5, "share_of_its_oxygens_on_Hf": 0.5}, "Sc": {"effective_coordination_number": 4.93, "oxygen_bond_angstrom": 2.063, "share_of_its_oxygens_on_Si": 0.42, "share_of_its_oxygens_on_Hf": 0.58}}, "Si_O_Si_bridges": 38, "oxygens_on_one_Si": 20, "O_O_bonds": 0}, "structure_from_the_learned_potentials": {"cell_angstrom": [10.5, 10.5, 29.0], "elements": "O Si O O O Si Si Si Si O O Si O O O O Si O O O O O O Si O Si O O O O O Si O O O O Si O O Si O O Si O Si Si O O O Si Si Si Si O Si Si O Si O O O Si Si O O O O O O O O O O Hf O O O Hf Hf Hf O O O Hf O O O O Hf Hf Hf Hf O Hf Hf O O O O O Hf Hf O O O Hf Hf Hf O O O O O O O Hf O O O O O O O Hf O O Hf Hf Hf O O Hf O O O O Hf O O O O O O Hf O O O Ce Ce O O O O Ce Sc Sc O O O O Ce Sc Sc O O O", "tags": "1001110111111100000110001101011101111010101110000101000111010000011100012222111221212111111121221122212122212222111211122112121221112211221122121111111111111111111111", "positions_angstrom": [[6.496, 2.438, 12.47], [4.524, 10.298, 5.794], [1.972, 4.996, 6.34], [3.628, 0.017, 9.964], [2.111, 5.452, 10.482], [9.809, 8.077, 14.61], [3.104, 3.962, 6.91], [10.433, 7.476, 11.756], [6.602, 0.79, 12.869], [0.754, 8.304, 10.56], [9.506, 6.761, 10.558], [4.712, 8.862, 15.252], [6.098, 7.522, 11.47], [7.174, 4.393, 10.737], [4.598, 0.019, 7.432], [3.506, 0.895, 5.13], [0.924, 6.164, 6.805], [7.426, 4.479, 6.187], [9.435, 8.549, 8.504], [0.755, 6.324, 12.553], [7.912, 0.217, 12.124], [1.912, 10.171, 6.735], [0.801, 6.593, 8.374], [9.848, 1.529, 6.138], [0.087, 9.072, 18.168], [2.114, 2.501, 18.956], [3.828, 8.836, 5.569], [8.885, 2.548, 11.43], [4.62, 3.964, 6.243], [1.687, 3.791, 12.486], [4.447, 6.42, 9.9], [10.387, 7.532, 9.366], [3.237, 8.404, 8.088], [7.9, 4.5, 13.206], [8.195, 4.512, 16.036], [7.276, 6.797, 17.934], [3.743, 10.475, 11.626], [7.57, 10.186, 7.387], [0.024, 0.7, 11.948], [2.565, 8.672, 6.614], [6.898, 4.015, 18.313], [9.697, 3.078, 6.544], [7.686, 3.508, 11.981], [0.771, 8.114, 15.334], [5.813, 7.35, 9.911], [2.15, 1.126, 6.013], [9.974, 0.565, 7.451], [9.91, 5.659, 6.421], [6.497, 2.114, 6.774], [3.569, 5.063, 9.858], [7.138, 0.727, 6.203], [9.082, 0.906, 11.249], [8.919, 4.444, 6.892], [8.658, 4.427, 8.511], [4.135, 9.626, 8.716], [7.282, 4.933, 9.238], [5.461, 8.774, 9.214], [1.931, 5.345, 12.085], [6.092, 4.233, 8.389], [3.308, 9.02, 12.119], [2.488, 2.455, 6.909], [8.942, 10.105, 8.269], [6.124, 3.7, 6.846], [1.508, 7.546, 6.131], [8.492, 1.073, 5.358], [6.996, 6.53, 9.139], [8.889, 0.332, 9.738], [9.83, 8.338, 12.978], [3.309, 4.565, 8.375], [6.03, 0.002, 5.258], [0.724, 1.404, 5.281], [4.215, 3.908, 10.805], [3.582, 2.642, 22.052], [5.332, 3.759, 22.333], [0.085, 5.169, 21.851], [5.325, 5.13, 23.802], [8.886, 1.117, 19.832], [3.546, 9.986, 19.49], [7.121, 5.428, 19.707], [7.085, 1.176, 23.442], [7.083, 10.419, 21.861], [6.481, 1.475, 18.812], [1.831, 10.379, 23.814], [0.204, 2.082, 16.646], [7.08, 7.893, 22.043], [1.807, 9.438, 20.253], [5.141, 5.854, 16.535], [0.065, 3.244, 15.077], [5.336, 7.453, 17.649], [0.002, 10.337, 19.738], [10.497, 5.138, 19.462], [3.284, 1.141, 16.029], [3.57, 5.17, 21.851], [7.229, 10.401, 19.736], [8.836, 3.757, 22.336], [8.829, 5.132, 23.803], [6.726, 0.62, 14.449], [5.065, 4.4, 14.479], [8.838, 10.38, 23.812], [5.333, 10.38, 23.816], [5.33, 9.01, 22.343], [3.582, 5.804, 19.819], [3.579, 10.418, 21.859], [8.842, 9.131, 15.341], [0.085, 2.642, 22.054], [3.576, 6.421, 23.437], [1.833, 3.76, 22.339], [5.177, 2.965, 18.624], [0.084, 10.42, 21.855], [0.078, 7.894, 22.046], [5.336, 2.322, 23.862], [1.825, 7.573, 23.866], [8.939, 6.445, 19.892], [5.394, 9.481, 20.112], [3.59, 7.872, 18.757], [3.584, 1.173, 23.442], [3.024, 2.816, 14.695], [3.205, 10.382, 17.601], [5.452, 6.597, 19.641], [1.835, 2.322, 23.87], [5.33, 7.57, 23.864], [10.155, 3.758, 17.884], [3.52, 1.77, 19.412], [7.077, 6.423, 23.432], [1.313, 0.876, 15.457], [7.075, 5.168, 21.847], [3.656, 4.414, 16.127], [8.83, 9.01, 22.339], [0.084, 1.171, 23.443], [1.666, 6.289, 19.5], [0.905, 1.397, 18.857], [8.932, 7.869, 18.431], [7.086, 2.644, 22.049], [8.826, 7.572, 23.863], [3.67, 7.975, 16.155], [8.804, 3.95, 20.186], [1.828, 9.01, 22.34], [3.578, 7.893, 22.052], [5.292, 4.107, 20.311], [2.158, 2.778, 17.32], [1.829, 5.13, 23.813], [8.834, 2.323, 23.869], [1.939, 5.494, 16.18], [0.078, 6.424, 23.436], [8.863, 9.061, 20.231], [1.704, 3.688, 20.017], [2.947, 1.262, 12.277], [7.043, 5.562, 14.909], [1.74, 7.622, 17.144], [4.658, 2.57, 16.714], [4.068, 10.28, 14.849], [10.225, 6.403, 17.663], [5.879, 9.06, 16.413], [4.204, 3.36, 12.824], [4.418, 7.463, 12.458], [8.395, 2.654, 18.583], [8.861, 1.405, 16.944], [3.356, 5.712, 12.776], [7.703, 9.487, 18.043], [3.774, 4.566, 18.28], [1.058, 1.928, 13.352], [7.608, 10.376, 16.089], [10.174, 5.099, 15.991], [5.287, 0.239, 12.112], [5.344, 7.883, 14.144], [9.229, 6.565, 14.883]]}, "structure_after_r2SCAN": {"cell_angstrom": [10.5, 10.5, 29.0], "elements": "O Si O O O Si Si Si Si O O Si O O O O Si O O O O O O Si O Si O O O O O Si O O O O Si O O Si O O Si O Si Si O O O Si Si Si Si O Si Si O Si O O O Si Si O O O O O O O O O O Hf O O O Hf Hf Hf O O O Hf O O O O Hf Hf Hf Hf O Hf Hf O O O O O Hf Hf O O O Hf Hf Hf O O O O O O O Hf O O O O O O O Hf O O Hf Hf Hf O O Hf O O O O Hf O O O O O O Hf O O O Ce Ce O O O O Ce Sc Sc O O O O Ce Sc Sc O O O", "tags": "1001110111111100000110001101011101111010101110000101000111010000011100012222111221212111111121221122212122212222111211122112121221112211221122121111111111111111111111", "positions_angstrom": [[6.416, 2.322, 12.45], [4.524, 10.298, 5.794], [1.972, 4.996, 6.34], [3.572, -0.011, 9.949], [2.078, 5.336, 10.475], [9.603, 7.772, 14.571], [3.104, 3.962, 6.91], [10.308, 7.265, 11.725], [6.484, 0.677, 12.853], [0.663, 8.179, 10.627], [9.435, 6.62, 10.457], [4.51, 8.518, 15.175], [6.075, 7.536, 11.492], [7.187, 4.259, 10.714], [4.598, 0.019, 7.432], [3.506, 0.895, 5.13], [0.924, 6.164, 6.805], [7.426, 4.479, 6.187], [9.435, 8.549, 8.504], [0.624, 6.094, 12.502], [7.748, 0.072, 12.064], [1.912, 10.171, 6.735], [0.801, 6.593, 8.374], [9.848, 1.529, 6.138], [-0.144, 8.675, 18.062], [1.897, 2.087, 18.87], [3.828, 8.836, 5.569], [8.856, 2.404, 11.569], [4.62, 3.964, 6.243], [1.591, 3.58, 12.398], [4.416, 6.382, 10.025], [10.346, 7.488, 9.354], [3.237, 8.404, 8.088], [7.757, 4.395, 13.212], [8.025, 4.164, 15.996], [7.057, 6.401, 17.795], [3.624, 10.328, 11.596], [7.57, 10.186, 7.387], [-0.12, 0.428, 11.954], [2.565, 8.672, 6.614], [6.663, 3.619, 18.209], [9.697, 3.078, 6.544], [7.615, 3.389, 11.994], [0.578, 7.822, 15.265], [5.8, 7.338, 9.938], [2.15, 1.126, 6.013], [9.974, 0.565, 7.451], [9.91, 5.659, 6.421], [6.497, 2.114, 6.774], [3.555, 5.002, 9.874], [7.138, 0.727, 6.203], [8.966, 0.767, 11.266], [8.919, 4.444, 6.892], [8.658, 4.427, 8.511], [4.135, 9.626, 8.716], [7.285, 4.899, 9.252], [5.442, 8.75, 9.223], [1.838, 5.144, 12.062], [6.092, 4.233, 8.389], [3.267, 8.834, 12.012], [2.488, 2.455, 6.909], [8.942, 10.105, 8.269], [6.124, 3.7, 6.846], [1.508, 7.546, 6.131], [8.492, 1.073, 5.358], [6.963, 6.492, 9.182], [8.813, 0.326, 9.722], [9.607, 8.044, 12.946], [3.309, 4.565, 8.375], [6.03, 0.002, 5.258], [0.724, 1.404, 5.281], [4.206, 3.812, 10.772], [3.356, 2.218, 21.943], [5.106, 3.334, 22.224], [-0.141, 4.744, 21.742], [5.099, 4.705, 23.693], [8.664, 0.712, 19.717], [3.319, 9.609, 19.399], [6.897, 5.024, 19.603], [6.859, 0.751, 23.333], [6.856, 9.994, 21.752], [6.261, 1.066, 18.681], [1.605, 9.955, 23.705], [0.008, 1.717, 16.572], [6.853, 7.468, 21.934], [1.581, 9.038, 20.139], [4.888, 5.545, 16.498], [-0.139, 2.901, 15.008], [5.128, 7.144, 17.599], [-0.224, 9.93, 19.63], [10.288, 4.742, 19.383], [3.089, 0.791, 15.932], [3.344, 4.745, 21.742], [7.008, 10.006, 19.63], [8.61, 3.333, 22.227], [8.603, 4.708, 23.694], [6.591, 0.463, 14.425], [4.91, 4.077, 14.436], [8.611, 9.955, 23.704], [5.106, 9.956, 23.707], [5.104, 8.586, 22.234], [3.383, 5.404, 19.728], [3.353, 9.994, 21.75], [8.632, 8.83, 15.285], [-0.142, 2.218, 21.944], [3.35, 5.996, 23.328], [1.606, 3.335, 22.23], [4.958, 2.562, 18.522], [-0.142, 9.996, 21.746], [-0.148, 7.47, 21.937], [5.11, 1.898, 23.753], [1.598, 7.148, 23.757], [8.704, 6.043, 19.792], [5.167, 9.076, 19.984], [3.349, 7.462, 18.675], [3.357, 0.749, 23.333], [2.822, 2.522, 14.616], [3.019, 10.024, 17.504], [5.252, 6.22, 19.555], [1.609, 1.898, 23.761], [5.104, 7.146, 23.755], [9.963, 3.362, 17.813], [3.302, 1.366, 19.337], [6.851, 5.998, 23.323], [1.13, 0.562, 15.349], [6.849, 4.744, 21.738], [3.451, 4.078, 16.05], [8.604, 8.586, 22.23], [-0.142, 0.747, 23.334], [1.456, 5.869, 19.456], [0.695, 0.982, 18.746], [8.71, 7.459, 18.327], [6.86, 2.219, 21.94], [8.6, 7.148, 23.754], [3.464, 7.656, 16.09], [8.571, 3.545, 20.081], [1.602, 8.586, 22.231], [3.352, 7.469, 21.943], [5.063, 3.709, 20.203], [1.959, 2.391, 17.243], [1.603, 4.706, 23.704], [8.607, 1.899, 23.76], [1.734, 5.149, 16.105], [-0.148, 6.0, 23.327], [8.639, 8.65, 20.124], [1.478, 3.261, 19.931], [2.754, 1.059, 12.249], [6.819, 5.292, 14.965], [1.536, 7.261, 17.065], [4.454, 2.21, 16.612], [3.893, 9.943, 14.751], [10.036, 6.009, 17.602], [5.682, 8.728, 16.319], [4.06, 3.094, 12.748], [4.323, 7.232, 12.322], [8.175, 2.264, 18.481], [8.679, 1.023, 16.864], [3.245, 5.487, 12.794], [7.475, 9.079, 17.955], [3.556, 4.173, 18.185], [0.882, 1.72, 13.306], [7.391, 10.058, 16.04], [9.961, 4.749, 15.917], [5.115, 0.226, 12.136], [5.146, 7.523, 14.091], [9.032, 6.274, 14.896]]}, "run_times": ["melt and quench of 2 cells with the learned potential PET-MAD, 64 runs (166 atoms): 2,159 to 4,455 s each on 4 vCPUs (AMD EPYC, Intel Xeon).", "r²SCAN relaxation, 127 runs (166 atoms): 387 to 5,953 s each on 16 vCPUs (AMD EPYC, Intel Xeon).", "HSE06 single point, 4 runs (166 atoms): 468 to 1,099 s each on 16 vCPUs (AMD EPYC, Intel Xeon)."]}